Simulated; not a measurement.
{"property": "binding energies and charge levels of a defect pair", "host": "bixbyite Sc₂O₃", "formula": "Sc2O3", "space_group": "Ia-3", "defect": "a vacancy of Sc next to an interstitial H", "symbol": "v_Sc–H_i", "method": "The defects' values and the gaps are calculated by DFT, and not measured. The main ones are the hybrid HSE06's, with PBE0's and r²SCAN's beside them where those were obtained. The program is the DFT code (and for some runs version 0.2.0), a plane-wave PAW code, at 420 eV, with one mean-value k-point in each supercell. In every functional the cell is held at r²SCAN's lattice, and the host's sites and the distances between them are r²SCAN's. At each charge r²SCAN relaxed many starts in the small cell (sites, bonds made or broken, spins and random moves), and the best of those in the main cell. HSE06 then relaxed the best few at the charges that might be stable, with further starts where a carrier might settle on one atom. PBE0, whose gap is wider, relaxed HSE06's lowest states again. Charged cells have Kumagai and Oba's correction (Phys. Rev. B 89, 195205), by our own code, with the static permittivity. Band edges are the perfect crystal's in the same functional, a hybrid's from a coarse mesh plus r²SCAN's change to a fine one, and they aren't shifted to the measured gap. As a check of the size, r²SCAN's lowest structures were relaxed again in the large cell. There is no spin–orbit coupling, dispersion term or vibrational energy. Each run's spin is collinear and fixed. Open shells with no net spin were tried only on dangling bonds in a covalent crystal, or where some moments had turned over by themselves. Holes on separate anions were mostly tried only with parallel spins, so their net spin is undecided.", "known_error": "Against 60 measured levels of pairs, most of them in Si and none a deep one in an oxide, this method's HSE06 missed by 0.09 eV on average and by at most 0.42, so close levels or spins may be in the wrong order, and 14 of the 60 came out metastable or at or beyond a band's edge. Against 18 measured binding energies HSE06 missed by 0.21 eV on average and by at most 0.74, nearly always binding too strongly. Other functionals' values weren't checked against measurements. Levels in wide-gap oxides and nitrides are probably less sure, since they move with the share of exact exchange. The large cell moved about 95% of r²SCAN's levels and bindings by 0.09 eV or less, though it tends to move a layered host's further. Searching 61 defects again, with three times the random moves, found a lower state in HSE06 for 5 of them, by 0.2 to 0.5 eV, and at 7 of 183 stable charges.", "definitions": "The two parts are nearest neighbours of their kinds of site, and an interstitial lies beside its partner or on an atom beside it. A binding energy is the separate parts' energy less the pair's, so it's positive where they attract. At a fixed charge the parts share it in the cheapest way that their counted states allow, which may leave a hole (h⁺) or an electron (e⁻) to the crystal. At a given Fermi level each has its own stable charge, and electrons come and go at that level. A neutral defect is the lowest of its neutral state and its charged ones with their carriers given to the crystal, at the band's edge or self-trapped. Each charge has the lowest sites, shape and spin that were found for it, so a level may join states on unlike sites. Levels are thermodynamic. Stable charges, structures and unlabelled values are HSE06's. A level at or just beyond an edge is of a localised state, and may lie inside the real gap, above all where HSE06's is too narrow. Another functional's values are for the same charges, from its own valence band, and may lie outside its own gap. They're left out where no such state was obtained in it, or its lowest isn't counted. A state isn't counted if a carrier has over 30% of its weight spread on the far half of the atoms, so shallow, hydrogen-like levels are missing, and such a donor or acceptor shows as charged across the gap. Nor is one in which the host breaks down at an extreme charge, by joining its anions with more holes than the parts bring or by further atoms leaving their sites, though most that have a milder charge's shape do count, as do most pairs with v_O at +2. Such states weren't searched in full. A state's energy is its cell's less the perfect cell's, with its electrons exchanged at the valence band's top and no reservoir for its atoms. Its nearest atoms are in Å from its middle. An atom's moment is the spin in its share of the cell, which can be a neighbour's dangling bond's. A small v is a vacancy.", "notes_with_values_in_HSE06_unless_they_name_another_method": ["Some of these results are doubtful; see the notes after them."], "band_gap_eV": {"HSE06": 5.7, "PBE0": 6.45, "r2SCAN": 4.44}, "binding_energies": {"at_fixed_charge": [{"reaction": "v_Sc(+1) + H_i(+1) → v_Sc–H_i(+2)", "binding_eV": {"HSE06": 0.87, "PBE0": 0.88, "r2SCAN": 0.85, "r2SCAN_in_the_large_cell": 0.87}}, {"reaction": "v_Sc(0) + H_i(+1) → v_Sc–H_i(+1)", "binding_eV": {"HSE06": 1.13, "PBE0": 1.14, "r2SCAN": 1.12, "r2SCAN_in_the_large_cell": 1.13}}, {"reaction": "v_Sc(-1) + H_i(+1) → v_Sc–H_i(0)", "binding_eV": {"HSE06": 1.68, "PBE0": 1.68, "r2SCAN": 1.63, "r2SCAN_in_the_large_cell": 1.63}}, {"reaction": "v_Sc(-3) + H_i(+1) → v_Sc–H_i(-2)", "binding_eV": {"HSE06": 1.99, "PBE0": 2.0, "r2SCAN": 1.99, "r2SCAN_in_the_large_cell": 1.99}}, {"reaction": "v_Sc(-3) + H_i(-1) → v_Sc–H_i(-4)", "binding_eV": {"HSE06": -0.74, "PBE0": -0.74, "r2SCAN": -0.72, "r2SCAN_in_the_large_cell": -0.73}}], "by_fermi_level_in_HSE06": [{"fermi_level": "the host's own trapped hole's", "reaction": "v_Sc(+2) + H_i(+1) + e⁻ → v_Sc–H_i(+2)", "doubt": "Undecided, since in HSE06 it would move by -0.5 eV with the rearranged states that aren't counted.", "binding_eV": {"HSE06": 0.38}}, {"fermi_level": "mid-gap", "reaction": "v_Sc(-3) + H_i(+1) → v_Sc–H_i(-2)", "binding_eV": {"HSE06": 1.99}}, {"fermi_level": "the conduction band's bottom", "reaction": "v_Sc(-3) + H_i(-1) → v_Sc–H_i(-4)", "binding_eV": {"HSE06": -0.74}}], "between_neutral_defects_in_HSE06": {"binding_eV": {"HSE06": 5.06}, "with_their_carriers_in_the_crystal": []}}, "stable_charges_in_HSE06": [2, 1, 0, -2, -4], "charge_transition_levels": [{"transition": "(+2/+1)", "above_valence_band_eV": {"HSE06": 0.64, "PBE0": 1.02, "r2SCAN": -0.03, "r2SCAN_in_the_large_cell": -0.01}, "below_conduction_band_in_HSE06_eV": 5.06}, {"transition": "(+1/0)", "above_valence_band_eV": {"HSE06": 1.47, "PBE0": 1.85, "r2SCAN": 0.7, "r2SCAN_in_the_large_cell": 0.71}, "below_conduction_band_in_HSE06_eV": 4.23}, {"transition": "(0/-2)", "above_valence_band_eV": {"HSE06": 1.5, "PBE0": 1.88, "r2SCAN": 0.66, "r2SCAN_in_the_large_cell": 0.68}, "below_conduction_band_in_HSE06_eV": 4.2}, {"transition": "(-2/-4)", "above_valence_band_eV": {"HSE06": 5.16, "PBE0": 5.55, "r2SCAN": 4.32, "r2SCAN_in_the_large_cell": 4.32}, "below_conduction_band_in_HSE06_eV": 0.53}], "levels_of_metastable_charges_between": [{"transition": "(0/-1)", "above_valence_band_eV": {"HSE06": 1.51, "PBE0": 1.88, "r2SCAN": 0.54, "r2SCAN_in_the_large_cell": 0.57}, "below_conduction_band_in_HSE06_eV": 4.19}, {"transition": "(-1/-2)", "above_valence_band_eV": {"HSE06": 1.48, "PBE0": 1.87, "r2SCAN": 0.78, "r2SCAN_in_the_large_cell": 0.8}, "below_conduction_band_in_HSE06_eV": 4.21}, {"transition": "(-3/-4)", "above_valence_band_eV": {"HSE06": 4.27, "r2SCAN": 3.47}, "below_conduction_band_in_HSE06_eV": 1.43}], "parts_alone": {"v_Sc": {"stable_charges_in_HSE06": [2, 1, 0, -3], "charge_transition_levels": [{"transition": "(+2/+1)", "above_valence_band_eV": {"HSE06": 0.69, "PBE0": 1.07, "r2SCAN": 0.02, "r2SCAN_in_the_large_cell": 0.03}, "below_conduction_band_in_HSE06_eV": 5.01}, {"transition": "(+1/0)", "above_valence_band_eV": {"HSE06": 0.89, "PBE0": 1.27, "r2SCAN": 0.24, "r2SCAN_in_the_large_cell": 0.25}, "below_conduction_band_in_HSE06_eV": 4.8}, {"transition": "(0/-3)", "above_valence_band_eV": {"HSE06": 1.77, "PBE0": 2.15, "r2SCAN": 0.96, "r2SCAN_in_the_large_cell": 0.98}, "below_conduction_band_in_HSE06_eV": 3.92}], "levels_of_metastable_charges_between": [{"transition": "(0/-1)", "above_valence_band_eV": {"HSE06": 2.01, "PBE0": 2.39, "r2SCAN": 1.21, "r2SCAN_in_the_large_cell": 1.21}, "below_conduction_band_in_HSE06_eV": 3.69}, {"transition": "(-1/-2)", "above_valence_band_eV": {"HSE06": 1.84, "PBE0": 2.22, "r2SCAN": 0.92, "r2SCAN_in_the_large_cell": 0.94}, "below_conduction_band_in_HSE06_eV": 3.85}, {"transition": "(-2/-3)", "above_valence_band_eV": {"HSE06": 1.47, "PBE0": 1.85, "r2SCAN": 0.76, "r2SCAN_in_the_large_cell": 0.78}, "below_conduction_band_in_HSE06_eV": 4.23}]}, "H_i": {"stable_charges_in_HSE06": [1, -1], "charge_transition_levels": [{"transition": "(+1/-1)", "above_valence_band_eV": {"HSE06": 3.79, "PBE0": 4.17, "r2SCAN": 2.97, "r2SCAN_in_the_large_cell": 2.96}, "below_conduction_band_in_HSE06_eV": 1.9}], "levels_of_metastable_charges_between": [{"transition": "(+1/0)", "above_valence_band_eV": {"HSE06": 5.4, "r2SCAN": 4.41}, "below_conduction_band_in_HSE06_eV": 0.3}, {"transition": "(0/-1)", "above_valence_band_eV": {"HSE06": 2.19, "r2SCAN": 1.52}, "below_conduction_band_in_HSE06_eV": 3.51}]}}, "states": [{"method": "HSE06", "charge": 2, "stable_for_fermi_levels_eV": [0.0, 0.64], "net_spin_μB": 2, "structure": "One H lies between the sites, with 1 O at 0.97 Å. A 6-fold site of Sc is empty, 1.24 Å from the H. Of the host's other atoms, these have drawn together: O–O from 2.84 to 1.31 Å. Of the host's other atoms, these have drawn apart: Sc–O from 2.16 to 3.06 Å and Sc–O from 2.16 to 3.04 Å. Its largest moments, in μB, are 0.88 on O, 0.48 on O and 0.46 on O.", "energy_eV": {"HSE06": 2128.968}, "of_which_Kumagai_Oba_correction_eV": 0.069, "nearest_atoms": ["H 0.50 -0.14 -0.34", "O 1.10 -0.59 -0.95", "O -0.02 1.85 0.80", "O -0.99 1.86 -0.07", "O 0.72 -0.99 1.81", "O -1.73 -1.01 -1.10", "O -2.29 -0.71 1.72", "Sc 1.94 -2.02 0.43", "Sc -0.19 -1.96 -2.09", "Sc 2.00 0.53 -2.53"], "next_state_found": {"method": "HSE06", "higher_by_eV": {"HSE06": 0.07}, "net_spin_μB": 2, "structure": "One H lies between the sites, with 1 O at 0.96 Å. A 6-fold site of Sc is empty, 1.26 Å from the H. Of the host's other atoms, these have drawn together: O–O from 2.84 to 1.31 Å. Of the host's other atoms, these have drawn apart: Sc–O from 2.16 to 3.04 Å and Sc–O from 2.16 to 3.08 Å. Its largest moments, in μB, are 0.85 on O, 0.48 on O and 0.47 on O."}}, {"method": "HSE06", "charge": 1, "stable_for_fermi_levels_eV": [0.64, 1.47], "net_spin_μB": 1, "structure": "One H lies between the sites, with 1 O at 0.96 Å. A 6-fold site of Sc is empty, 1.24 Å from the H. Of the host's other atoms, these have drawn together: O–O from 2.84 to 1.31 Å. Of the host's other atoms, these have drawn apart: Sc–O from 2.16 to 3.06 Å and Sc–O from 2.16 to 3.06 Å. Its largest moments, in μB, are 0.48 on O and 0.46 on O.", "energy_eV": {"HSE06": 2129.603}, "of_which_Kumagai_Oba_correction_eV": -0.062, "nearest_atoms": ["H 0.50 -0.14 -0.35", "O 1.10 -0.59 -0.95", "O -0.01 1.86 0.78", "O -0.98 1.88 -0.09", "O 0.77 -1.01 1.82", "O -1.73 -1.00 -1.17", "O -2.23 -0.72 1.77", "Sc 1.94 -2.01 0.44", "Sc -0.20 -1.96 -2.09", "Sc 2.00 0.53 -2.53"], "next_state_found": {"method": "HSE06", "higher_by_eV": {"HSE06": 0.04}, "net_spin_μB": 1, "structure": "One H lies between the sites, with 1 O at 0.97 Å. A 6-fold site of Sc is empty, 1.08 Å from the H. Of the host's other atoms, these have drawn together: O–O from 2.84 to 1.31 Å. Of the host's other atoms, these have drawn apart: Sc–O from 2.16 to 3.06 Å and Sc–O from 2.16 to 3.08 Å. Its largest moments, in μB, are 0.49 on O and 0.45 on O."}}, {"method": "HSE06", "charge": 0, "stable_for_fermi_levels_eV": [1.47, 1.5], "net_spin_μB": 0, "structure": "One H lies between the sites, with 1 O at 0.98 Å. A 6-fold site of Sc is empty, 1.22 Å from the H. Of the host's other atoms, these have drawn together: O–O from 2.84 to 1.47 Å. Of the host's other atoms, these have drawn apart: O–Sc from 2.16 to 2.95 Å.", "energy_eV": {"HSE06": 2131.069}, "of_which_Kumagai_Oba_correction_eV": 0, "nearest_atoms": ["H 0.15 -0.17 -0.57", "O 0.74 -0.84 -0.96", "O -1.16 1.30 -0.94", "O 1.21 1.88 1.44", "O 1.38 -1.12 1.84", "O -1.54 -1.59 1.41", "Sc 2.31 -0.16 -2.25", "Sc -0.18 -2.31 -2.26", "Sc 1.95 -2.25 0.29", "O -2.10 1.53 2.21", "O -3.19 1.55 3.19"], "next_state_found": {"method": "HSE06", "higher_by_eV": {"HSE06": 0.09}, "net_spin_μB": 0, "structure": "One H lies between the sites, with 1 O at 0.98 Å. A 6-fold site of Sc is empty, 1.24 Å from the H. Of the host's other atoms, these have drawn together: O–O from 2.84 to 1.47 Å. Of the host's other atoms, these have drawn apart: Sc–O from 2.16 to 2.98 Å."}}, {"method": "HSE06", "charge": -1, "stable_for_fermi_levels_eV": null, "net_spin_μB": 1, "structure": "One H lies between the sites, with 1 O at 0.98 Å. A 6-fold site of Sc is empty, 1.26 Å from the H. Its largest moments, in μB, are 0.86 on O.", "energy_eV": {"HSE06": 2132.579}, "of_which_Kumagai_Oba_correction_eV": 0.257}, {"method": "HSE06", "charge": -2, "stable_for_fermi_levels_eV": [1.5, 5.16], "net_spin_μB": 0, "structure": "One H lies between the sites, with 1 O at 0.98 Å. A 6-fold site of Sc is empty, 1.29 Å from the H.", "energy_eV": {"HSE06": 2134.064}, "of_which_Kumagai_Oba_correction_eV": 0.704, "nearest_atoms": ["H 0.60 0.15 0.17", "O 0.95 0.75 0.86", "O 1.01 -1.12 -1.26", "O -1.88 -1.68 -1.44", "O -1.87 1.39 1.11", "O -1.48 1.29 -1.89", "O -1.48 -1.57 1.57", "Sc 2.24 -0.17 2.33", "Sc 2.24 2.35 0.17", "Sc -0.32 1.95 2.25"], "next_state_found": {"method": "HSE06", "higher_by_eV": {"HSE06": 0.09}, "net_spin_μB": 0, "structure": "One H lies between the sites, with 1 O at 0.97 Å. A 6-fold site of Sc is empty, 1.17 Å from the H."}}, {"method": "HSE06", "charge": -3, "stable_for_fermi_levels_eV": null, "net_spin_μB": 1, "structure": "One H lies between the sites, with 1 O at 0.97 Å. A 6-fold site of Sc is empty, 0.98 Å from the H. Its largest moments, in μB, are 0.22 on Sc and 0.17 on Sc.", "energy_eV": {"HSE06": 2140.121}, "of_which_Kumagai_Oba_correction_eV": 1.308}, {"method": "HSE06", "charge": -4, "stable_for_fermi_levels_eV": [5.16, 5.7], "net_spin_μB": 0, "structure": "One H lies between the sites, with 3 Sc at 2.01 Å and 3 O at 2.29 Å. A 6-fold site of Sc is empty, 2.64 Å from the H.", "energy_eV": {"HSE06": 2144.386}, "of_which_Kumagai_Oba_correction_eV": 2.185, "nearest_atoms": ["H 0.76 0.76 -0.76", "Sc -0.65 1.58 -1.94", "Sc 1.58 1.94 0.64", "Sc 1.94 -0.65 -1.58", "O 0.56 0.09 -2.95", "O 2.95 0.55 -0.09", "O 0.09 2.95 -0.55", "O 0.80 0.64 1.92", "O 0.64 -1.92 -0.80", "O -1.92 0.80 -0.64", "O 0.38 -2.35 2.19", "O -2.36 -2.19 -0.38", "O -2.19 0.38 2.36"], "next_state_found": {"method": "HSE06", "higher_by_eV": {"HSE06": 0.06}, "net_spin_μB": 0, "structure": "One H lies between the sites, with 4 Sc at 2.06 to 2.19 Å and 6 O at 2.33 to 2.40 Å. A 6-fold site of Sc is empty, 4.10 Å from the H."}}], "search": {"charges_tried": [-6, -5, -4, -3, -2, -1, 0, 1, 2], "r2SCAN_relaxations_in_the_small_cell": 635, "r2SCAN_relaxations_in_the_main_cell": 51, "HSE06_relaxations": 48}, "host_crystal": {"lattice": "relaxed in r²SCAN", "primitive_cell_Å": ["4.9176 4.9176 4.9176", "4.9176 -4.9176 -4.9176", "-4.9176 4.9176 -4.9176"], "atoms_Å": ["Sc 0.0000 0.0000 0.0000", "Sc 0.0000 4.9176 0.0000", "Sc 0.0000 0.0000 -4.9176", "Sc 4.9176 0.0000 0.0000", "Sc -2.1054 4.9176 -2.4588", "Sc 7.0231 0.0000 -2.4588", "Sc 2.1054 0.0000 -2.4588", "Sc 2.8122 4.9176 -2.4588", "Sc 2.4588 2.8122 0.0000", "Sc 2.4588 2.1054 -4.9176", "Sc 7.3764 2.1054 0.0000", "Sc -2.4588 2.8122 -4.9176", "Sc 0.0000 2.4588 -7.0231", "Sc 4.9176 2.4588 2.1054", "Sc 4.9176 2.4588 -2.8122", "Sc 0.0000 2.4588 -2.1054", "O 0.9392 1.3915 -3.6275", "O 3.9784 3.5261 -1.2901", "O -0.9392 3.5261 -3.6275", "O 5.8568 1.3915 -1.2901", "O 0.9392 8.4438 -1.2901", "O 3.9784 -3.5261 -3.6275", "O -0.9392 6.3091 -1.2901", "O 5.8568 -1.3915 -3.6275", "O 1.2901 5.8568 -3.5261", "O 3.6275 -0.9392 -1.3915", "O 1.2901 3.9784 -1.3915", "O 3.6275 0.9392 -3.5261", "O 3.6275 5.8568 3.5261", "O 1.2901 -0.9392 -8.4438", "O 3.6275 3.9784 1.3915", "O 1.2901 0.9392 -6.3091", "O 1.3915 6.2077 0.9392", "O 3.5261 -1.2901 -5.8568", "O 3.5261 6.2077 -0.9392", "O 1.3915 -1.2901 -3.9784", "O 3.5261 3.6275 -3.9784", "O 1.3915 1.2901 -0.9392", "O 1.3915 3.6275 -5.8568", "O 3.5261 1.2901 0.9392"], "static_permittivity_in_r2SCAN_xx_yy_zz": [15.6, 15.6, 15.6], "supercells": {"small": {"atoms": 80, "nearest_image_Å": 9.8}, "main": {"atoms": 160, "nearest_image_Å": 13.9, "matrix": [[1, 2, 1], [-2, -1, -1], [-1, 0, 1]], "k_point": [-0.02, -0.23, 0.5]}, "large": {"atoms": 320, "nearest_image_Å": 17}}}, "notes_on_the_results": {"notes_with_values_in_HSE06_unless_they_name_another_method": ["v_Sc–H_i(+2) has more bonds between the host's anions than at -2, so its further holes may be held by the rearranged host as much as by the defect.", "v_Sc–H_i(+1) has more bonds between the host's anions than at -2, so its further holes may be held by the rearranged host as much as by the defect.", "v_Sc–H_i(+2) has a state in which atoms of the host have joined or left their sites to take the further holes, which isn't counted. It would lie under the less positive charges for a Fermi level below 0.81 eV. The state that is given lies 0.18 eV above it.", "v_Sc(+2) has another spin within 0.1 eV, so its spin is undecided.", "v_Sc(+2) has more bonds between the host's anions than at -3, so its further holes may be held by the rearranged host as much as by the defect.", "v_Sc(+1) has another spin within 0.1 eV, so its spin is undecided.", "v_Sc(+1) has more bonds between the host's anions than at -3, so its further holes may be held by the rearranged host as much as by the defect.", "The search of v_Sc(+2) was cut short, or few of its relaxations ended as this defect, so a lower state may be missing.", "v_Sc(+3) has a state in which atoms of the host have joined or left their sites to take the further holes, which isn't counted. It would lie under the less positive charges for a Fermi level below 0.80 eV.", "In HSE06 the host traps a hole by itself, 0.19 eV from the band's edge, so a further one that a defect holds no more than 0.05 eV deeper isn't counted."]}, "run_times": ["search of many r²SCAN relaxations, four at a time, in the small cell, 14 runs (79 to 81 atoms): 924 to 2,935 s each on 16 vCPUs (AMD EPYC).", "r²SCAN relaxation, in the main cell, 52 runs: 52 to 406 s each on 8 vCPUs (AMD EPYC, Intel Xeon).", "HSE06 band edges, in the primitive cell (40 atoms): 11 s on 32 vCPUs (AMD EPYC).", "r²SCAN band edges, in the primitive cell, 2 runs (40 atoms): 11 to 17 s each on 32 vCPUs (AMD EPYC).", "HSE06 relaxation, in the main cell, 49 runs: 6 to 36 s each on one H100.", "r²SCAN relaxation, in the large cell, 7 runs: 5 to 14 s each on one H100.", "PBE0 relaxation, in the main cell, 7 runs: 6 to 11 s each on one H100.", "PBE0 band edges, in the primitive cell (40 atoms): 13 s on 32 vCPUs (AMD EPYC)."]}